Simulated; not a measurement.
{"formula": "AgCu4(PO4)3", "space_group": "C2/c", "property": "orbital make-up of the electronic states", "method": {"name": "r²SCAN+U (U = 3 eV on Cu), with Löwdin's projections of the states", "program": "our DFT code", "known_error": "In our tests on eleven compounds of Cr to Ni, VASP's U, which acts on other orbitals than our DFT code's, gave the d states 1 to 9 points more of the valence edge, in one made the lowest empty state another band's, and moved the d states' centre up by up to 0.4 eV and the anion's p down by up to 0.6 in the five where those were compared, while another choice of orbitals often changes a share by 10 to 60% of itself."}, "notes": ["Our DFT code projects the states on free atoms' orbitals, made orthogonal by Löwdin's method, and our own script averages over energy, so counts and shares are approximate.", "A shell's centre is the mean energy of the middle 80% of its filled states, over all its element's atoms, and its marks are the means around their 10% and 90% points. Its count includes its share of the bonds, so a formally empty shell has one too.", "What a shell has below the lowest energy that is counted, as in the 2s bands of N, O and F, is left out, so its count can be short.", "Energies are from the valence-band top, and states are counted down to −12 eV. A shell may have gaps between its marks, so its centre is a mean and needn't be a level. Weight in a distant band can pull a mark far out, and the centre too.", "The U lowers the filled states of the shell that it acts on and raises the empty ones, so these figures depend on its size.", "The shares of the highest filled and the lowest empty state are means over any states that are degenerate with them. Those within 0.3 eV can differ, since a flatter band nearby can outweigh that state.", "The rest of the states lies in shells that aren't named, such as most elements' outer s, or in no orbital, as between the atoms. Most metals' empty p shells aren't projected on, so their neighbours' counts and shares take in part of that weight.", "The remaining notes are on the crystal's structure and ground state.", "In our tests on ten oxides and oxychlorides of divalent Cu, the gap in r²SCAN with a U missed measured ones by 0.4 eV on average, and was from 1.0 too narrow to 0.4 too wide.", "r²SCAN+U can choose the wrong magnetic order, or give one to a crystal that really has none.", "Where Cu is beyond divalent, the gap and the moments can be false: r²SCAN with a U gave both to LaCuO₃, whose films are paramagnetic metals (Wang et al., arXiv:2504.07369, 2025)."], "caution": "The crystal's structure or ground state is in some doubt; see the notes after the results.", "structure": {"cell": {"a": 12.029, "b": 12.098, "c": 7.126, "beta": 119.53}, "sites": [["Ag", "4e", 0, 0.0168, 0.25], ["Cu", "4e", 0, 0.4948, 0.25], ["Cu", "4e", 0, 0.7376, 0.25], ["Cu", "8f", 0.2244, 0.162, 0.6502], ["P", "4e", 0, 0.279, 0.25], ["P", "8f", 0.2324, 0.1138, 0.1164], ["O", "8f", 0.0462, 0.2089, 0.4521], ["O", "8f", 0.098, 0.3677, 0.2559], ["O", "8f", 0.1246, 0.3891, 0.8368], ["O", "8f", 0.1486, 0.1619, 0.8877], ["O", "8f", 0.1852, 0.0035, 0.6185], ["O", "8f", 0.2277, 0.1835, 0.2904]], "relaxed_in": "r²SCAN+U (U = 3 eV on Cu)", "starting_structure": "a guess, made by putting other elements into another crystal's structure, and relaxing or resizing it with learned potentials"}, "values": {"filled_shells": {"Ag 4d": {"electrons_per_atom": 10.0, "centre_eV": -1.0, "lower_mark_eV": -2.6, "upper_mark_eV": -0.2}, "Cu 3d": {"electrons_per_atom": 9.2, "centre_eV": -3.87, "lower_mark_eV": -6.2, "upper_mark_eV": -1.9}, "P 3p": {"electrons_per_atom": 1.1, "centre_eV": -6.0, "lower_mark_eV": -7.6, "upper_mark_eV": -2.8}, "O 2p": {"electrons_per_atom": 5.1, "centre_eV": -3.89, "lower_mark_eV": -7.6, "upper_mark_eV": -1.1}}, "shares_within_0.3_eV_of_the_valence_band_top_percent": {"Ag 4d": 57, "O 2p": 38, "Cu 3d": 2, "P 3p": 1, "the rest": 2}, "shares_within_0.3_eV_of_the_conduction_band_bottom_percent": {"Cu 3d": 68, "O 2p": 25, "P 3p": 1, "the rest": 5}, "shares_of_the_highest_filled_state_percent": {"Ag 4d": 55, "O 2p": 41, "Cu 3d": 1, "P 3p": 1, "the rest": 2}, "shares_of_the_lowest_empty_state_percent": {"Cu 3d": 73, "O 2p": 21, "P 3p": 1, "the rest": 6}}, "ground_state": {"method": "r²SCAN+U", "program": "our DFT code", "energy_above_hull_meV_per_atom": 12, "magnetic_order": "antiferromagnetic"}, "notes_on_the_results": {"notes": ["The remaining notes are on the crystal's structure and ground state.", "The electrons with a U may settle in several states, and this is the lowest that a search found in this cell."]}, "run_times": {"this_property": ["Our DFT code, r²SCAN+U single point with density of states (80 atoms, 36 k-points, 240-point k-mesh for the density of states, spin-polarised): 11 min on 16 vCPUs (AMD EPYC)."]}}